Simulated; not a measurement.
{"material": "amorphous Hf₄₅Y₂₈Al₂₇ oxide", "nominal_atomic_percent": {"Al": 9.91, "Hf": 16.51, "O": 63.3, "Y": 10.28}, "how_its_cells_were_made": "The learned potential PET-MAD-S 1.6 cooled 6 melts of about 99 atoms (starting temperature 4300 to 4500 K) at 94 to 99 K/ps, with its pressure corrected to DFT's, to 45% of their starting temperature, and then to 300 K in a few ps. VASP, in r²SCAN+rVV10 without spin, then relaxed each glass's atoms and volume at 0 K. Springs kept the hot anions from pairing. So fast a quench leaves more disorder than a real glass has, and the composition may really crystallise or unmix.", "cells": 6, "density": {"method": "The volume that VASP's r²SCAN+rVV10 gave after the learned potential's quench.", "known_error": "It was 4% from the measured density (root mean square) in 45 oxide glasses and dense films.", "g_per_cm3": 6.82}, "thermal_conductivity": {"method": "Calculated by the harmonic theory of Allen and Feldman, in r²SCAN+rVV10 without spin, by our plane-wave PAW DFT code. That relaxed each cell's atoms again at its volume, to 0.003 eV/Å, and found its force constants by perturbation theory, at 500 eV and Γ. They were interpolated to 4×4×4 wavevectors, with the long-ranged forces of the Born charges. A mode's diffusivity sums its couplings to the others by the heat flux, and we gave that sum's delta function a Gaussian's standard deviation of 1.2 meV, which is four spacings of the lower half of the modes. The modes have Bose–Einstein statistics, and the structure is frozen at every temperature. Anharmonicity, the long free paths of sound waves, any electrons' heat and a film's interfaces are left out.", "known_error": "It usually reads low, and it failed its check on films. For about 55 bulk oxide glasses at room temperature, it gave a median 0.8 of the measured value, and 0.65 to 1.1 for eight in ten. About a quarter of those were measured as diffusivities, which we multiplied by our own heat capacities. For 19 oxide and nitride films the median was 0.8 too, but that range was 0.5 to 1.6, and it predicted the changes between one laboratory's films no better than assuming none. In–Zn and In–Ga–Zn oxides read 0.45 to 0.75, and no oxide of Hf or Zr could be checked. Other temperatures are nearly unchecked, and the cold values can be much lower still, as Si₃N₄'s was at 100 K.", "numerical_tests": "In tests on three to fourteen oxide cells each, other k-points, a higher cutoff or HSE06 moved the value at 300 K by under 2%. Twice the atoms moved Al₂O₃'s by 2%, and SiO₂'s by −1 ± 8%. VASP's force constants, with our own sum, agreed within 3% in two cells.", "at_300_k_w_per_m_k": 0.849, "its_standard_error_over_the_cells": 0.02, "by_cell_at_300_k_w_per_m_k": {"1": 0.874, "2": 0.825, "3": 0.787, "4": 0.878, "5": 0.878, "6": 0.854}, "thermal_diffusivity_at_300_k_mm2_per_s": 0.346, "by_temperature_w_per_m_k": {"100 K": 0.409, "150 K": 0.573, "200 K": 0.696, "250 K": 0.785, "300 K": 0.849, "400 K": 0.93, "500 K": 0.975, "600 K": 1.0}}, "minimum_thermal_conductivity": {"method": "Cahill and Pohl's formula, for comparison, with the speeds of sound from Voigt's averages of VASP's r²SCAN+rVV10 elastic constants. For those a learned potential proposed how the ions follow a strain.", "known_error": "For about 75 oxides and nitrides, the value at 300 K was a median 1.0 times the measured one, and 0.7 to 1.6 for eight in ten. Such cells' Young's moduli average about a fifth under the measured ones, so the speeds are probably a tenth low.", "longitudinal_and_transverse_speeds_km_per_s": [5.25, 2.81], "at_300_k_w_per_m_k": 0.99, "at_high_temperature_w_per_m_k": 1.1}, "thermodynamics": {"method": "Our harmonic sums over the same r²SCAN+rVV10 modes of our DFT code, at constant volume.", "known_error": "They weren't checked against measurements. They leave out anharmonicity, expansion, the glass transition and the configurational entropy.", "heat_capacity_j_per_g_k": {"100 K": 0.144, "150 K": 0.219, "200 K": 0.28, "250 K": 0.326, "300 K": 0.36, "400 K": 0.404, "500 K": 0.429, "600 K": 0.445}, "vibrational_entropy_at_300_k_j_per_k_and_mole_of_atoms": 19.0, "zero_point_energy_mev_per_atom": 71.0}, "vibrations": {"method": "Our sums over the same harmonic r²SCAN+rVV10 modes and Allen–Feldman diffusivities of our DFT code, with the cells pooled. A participation ratio is 1 where all atoms share a mode's energy equally.", "known_error": "They weren't checked against measurements. In four cells of various glasses, VASP's wavenumbers agreed within about 5 cm⁻¹ (root mean square). So small a cell describes the lowest band poorly, and overstates a localised mode's participation ratio.", "columns": ["per cent of the modes", "their mean diffusivity in mm²/s", "per cent of the conductivity at 300 K", "their mean participation ratio at Γ", "per cent of the infrared intensity at Γ, by the Born charges of every cell"], "by_wavenumber_per_cm": {"0 to 50": [1.4, 0.957, 5.0, 0.17, 0.2], "50 to 100": [7.0, 0.52, 13.9, 0.22, 0.8], "100 to 150": [9.3, 0.412, 14.5, 0.25, 1.7], "150 to 200": [8.5, 0.366, 11.4, 0.33, 3.1], "200 to 250": [8.1, 0.327, 9.4, 0.38, 7.2], "250 to 300": [7.5, 0.296, 7.5, 0.4, 9.0], "300 to 350": [7.1, 0.298, 6.8, 0.4, 11.2], "350 to 400": [7.1, 0.299, 6.4, 0.37, 10.0], "400 to 450": [7.0, 0.3, 5.9, 0.35, 10.8], "450 to 500": [6.7, 0.293, 5.1, 0.34, 9.4], "500 to 550": [6.4, 0.279, 4.2, 0.33, 9.7], "550 to 600": [5.1, 0.289, 3.2, 0.31, 6.9], "600 to 650": [4.4, 0.285, 2.4, 0.28, 5.5], "650 to 700": [4.0, 0.247, 1.7, 0.24, 4.2], "700 to 750": [3.7, 0.234, 1.4, 0.2, 3.4], "750 to 800": [2.9, 0.18, 0.7, 0.16, 2.0], "800 to 850": [2.2, 0.128, 0.3, 0.11, 2.5], "850 to 900": [1.1, 0.115, 0.1, 0.07, 1.5], "900 to 950": [0.4, 0.069, 0.0, 0.03, 0.7], "950 to 1000": [0.1, 0.027, 0.0, 0.02, 0.2]}}, "dielectric_response": {"method": "Perturbation theory in r²SCAN+rVV10 by our DFT code, on a shifted 2×2×2 mesh, with the ions' part from the harmonic modes at Γ. One soft mode can dominate that part in a cell, so these are medians over every cell.", "known_error": "These weren't themselves checked against measurements. In 356 oxide cells both constants were a median 2% above those of a method in VASP, whose static constant erred by about 25% against measured oxides. That one was 1.6 to 1.8 times too high for five of nine films with much La or Zr, and only 0.4 to 0.6 of the four highest measured constants, those of Nb₂O₅, SrTa₂O₆, LaLuO₃ and a bismuth borate.", "electronic_dielectric_constant": 3.83, "static_dielectric_constant": 16.8, "mean_born_charges_e": {"Al": 2.9, "Hf": 4.77, "O": -2.31, "Y": 3.81}}, "run_times": ["r²SCAN+rVV10 relaxation, perturbation theory with a field and Allen–Feldman sums in our DFT code, 6 runs (98 to 101 atoms): 618 to 770 s each on 16 vCPUs (AMD EPYC)."]}